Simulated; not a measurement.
{"formula": "AuAsO4", "space_group": "I-4", "property": "elastic stiffness", "method": {"name": "r²SCAN, from the stresses under strains of about 1% with the atoms relaxed, at 0 K", "program": "dft", "known_error": "In our tests of r²SCAN on semiconductors and insulators without moments, the bulk modulus was typically 6% from the measured one (167 crystals), and the shear modulus 4%, mostly too high (57)."}, "notes": ["The constants are the independent ones, in Voigt's notation, with x along a and y in the plane of a and b.", "The first three moduli are a polycrystal's, as Hill's means of Reuss's and Voigt's bounds, and they give the sound speeds and the Debye temperature. The hydrostatic bulk modulus is a single crystal's, in the limit of zero pressure. The minimum conductivity is Cahill's estimate of what vibrations alone would carry in the same solid fully disordered, at high temperature, and isn't the crystal's.", "An elastically stable crystal can still have unstable vibrations.", "The values leave out spin–orbit coupling.", "The remaining notes are on the crystal's structure and ground state.", "In our tests on compounds of Rh, Ir, Pd, Pt or Au with oxygen or a halogen, the gap in r²SCAN was typically 30 to 50% narrower than HSE06's, which may itself be too wide."], "caution": "Some of these results are doubtful; see the notes after them.", "values": {"bulk_modulus_GPa": 57.9, "shear_modulus_GPa": 36.9, "young_modulus_GPa": 91.2, "poisson_ratio": 0.24, "elastically_stable": true, "elastic_constants_GPa": {"C11": 193, "C12": -35.0, "C13": 42.6, "C33": 61.0, "C44": 31.1, "C66": 27.7, "C16": -7.4}, "density_g_per_cm3": 6.85, "hydrostatic_bulk_modulus_GPa": 54.8, "bulk_modulus_bounds_GPa": [54.8, 60.9], "shear_modulus_bounds_GPa": [29.3, 44.5], "universal_anisotropy_index": 2.7, "bulk_over_shear_modulus": 1.57, "young_moduli_along_x_y_z_GPa": [137, 137, 38.1], "linear_compressibilities_along_x_y_z_per_TPa": [3.06, 3.06, 12.1], "longitudinal_sound_speed_km_per_s": 3.95, "transverse_sound_speed_km_per_s": 2.32, "mean_sound_speed_km_per_s": 2.57, "debye_temperature_K": 321, "minimum_lattice_thermal_conductivity_W_per_m_K": 0.84}, "structure": {"cell": {"a": 6.035, "c": 4.471}, "sites": [["Au", "2a", 0, 0, 0], ["As", "2c", 0, 0.5, 0.25], ["O", "8g", 0.1175, 0.3081, 0.0198]], "relaxed_in": "r²SCAN", "starting_structure": "a calculated one from the Open Quantum Materials Database"}, "ground_state": {"method": "r²SCAN", "program": "dft", "energy_above_hull_meV_per_atom": 51, "magnetic_order": "none"}, "notes_on_the_results": {"notes": ["The crystal is so anisotropic that its polycrystal's shear modulus, and what follows from that, is only a rough guide.", "The remaining notes are on the crystal's structure and ground state.", "The crystal lies 51 meV per atom above another structure of this formula, one from the Materials Project in space group C2/c."]}, "run_times": {"this_property": ["r²SCAN relaxation in a fixed cell for the elastic constants, 3 runs (6 atoms, 256 k-points): from 15 s (1 step) to 39 s (5 steps) on 4 vCPUs (Intel Xeon), summing to 86 s.", "r²SCAN relaxation in a fixed cell for the elastic constants, 2 runs (6 atoms, 256 k-points, 5 steps): 11 to 18 s each on 16 vCPUs.", "Together these used 13 vCPU-minutes."]}}